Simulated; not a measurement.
{"formula": "PbTi3O7", "space_group": "P2_1/m", "property": "point defect", "of": {"defect": "interstitial Pb"}, "method": {"name": "HSE06 supercell at one k-point, with the atoms held where r²SCAN left them after a search in PBEsol, and corrected for its size", "program": "VASP 6.6.1, with our DFT code for the band gap and the permittivities, and pydefect 0.10.1 for the correction", "known_error": "This sort of defect wasn't checked systematically, but donors' levels deeper than 0.1 eV were 0.3 eV from measured ones on average, and anion vacancies' 0.5 eV."}, "notes": ["Charges from +4 to 0 were calculated, in a supercell of 88 atoms whose images lie 10.1 Å apart. There, at one mean-value k-point, away from Γ, VASP relaxed eleven defect structures with PBEsol, and then, with r²SCAN, the best at each charge that the defect held. A relaxation stops, often at its first step in the second functional, once it is predicted to gain under 4 meV more in the first or 8 meV in the second, and that gain is counted. One that runs out of steps may have up to 50 meV left. The size correction (after Kumagai and Oba) uses a static permittivity of 32 to 65 by axis.", "VASP then ran HSE06 on three of the defect's structures and on the perfect cell, with the atoms held. Those are the states that were stable in r²SCAN or might become so, and the hybrid hasn't tested any other charge. The valence-band top is the perfect cell's highest level, moved by r²SCAN's step from its k-point to the true top, and the gap of 3.3 eV is HSE06's by our DFT code. These values leave out spin–orbit coupling, which hardly changes the ground state's gap.", "Only its likeliest places were calculated, so a lower one may have been missed. Only the nearest neighbours are listed, so longer bonds may be left out.", "In such a compound of Pb and Ti, HSE06's gap may be too wide as well as too narrow, and the levels' depths err with it.", "The remaining notes are on the crystal's structure and ground state.", "The gap in r²SCAN is typically 20 to 30% too narrow, by our tests."], "structure": {"cell": {"a": 6.608, "b": 3.805, "c": 10.756, "beta": 98.2}, "sites": [["Pb", "2e", 0.0043, 0.25, 0.1503], ["Ti", "2e", 0.2537, 0.25, 0.6553], ["Ti", "2e", 0.5516, 0.25, 0.8986], ["Ti", "2e", 0.6942, 0.25, 0.5653], ["O", "2e", 0.2505, 0.25, 0.8237], ["O", "2e", 0.3556, 0.25, 0.4788], ["O", "2e", 0.4739, 0.25, 0.0732], ["O", "2e", 0.566, 0.25, 0.7143], ["O", "2e", 0.7444, 0.25, 0.383], ["O", "2e", 0.8324, 0.25, 0.9443], ["O", "2e", 0.9552, 0.25, 0.6291]], "relaxed_in": "r²SCAN", "starting_structure": "a calculated one from the Materials Project"}, "values": {"host_band_gap_eV": 3.31, "stable_charges": null, "transition_levels": [{"charges": "+4/+2", "above_valence_band_eV": 0.92, "below_conduction_band_eV": 2.4}, {"charges": "+2/+1", "above_valence_band_eV": null, "below_conduction_band_eV": null}, {"charges": "+1/0", "above_valence_band_eV": null, "below_conduction_band_eV": null}]}, "ground_state": {"method": "r²SCAN", "program": "our DFT code", "energy_above_hull_meV_per_atom": 0, "magnetic_order": "none"}, "notes_on_the_results": {"notes": ["As the Fermi level rises through the gap, the defect's charge seems to go from +4 to +2, then +1, then 0. (+4/+2) lies 0.92 eV above the valence-band top and 2.40 eV below the conduction-band bottom. It takes more than one electron at once (negative U), and there the charge +3 lies 0.11 eV higher. (+2/+1) isn't settled: at a charge of +1, its electron might trap itself in so polar a crystal, and no distortion that would trap it was calculated. (+1/0) isn't settled: at a charge of +1, its electron might trap itself in so polar a crystal, and no distortion that would trap it was calculated. It isn't known whether the defect can turn negative.", "Counting from the valence-band top, the study from r²SCAN's energies, in the same gap, has (+4/+2) at 0.85 eV; (+2/+1) not settled; (+1/0) not settled. Not all of that study's levels are settled.", "At a charge of +2, it has 8 O at 2.36 to 2.88 Å and 1 Pb at 2.81 Å, and one Pb atom has moved 1.0 Å away from it. At a charge of +4, it has 5 O at 2.22 to 2.51 Å, and one Pb atom has moved 1.1 Å away from it."]}, "run_times": {"this_property": ["Our DFT code, r²SCAN single point (22 atoms, 36 k-points): 9 s on 4 vCPUs (AMD EPYC).", "Our DFT code, HSE06 single point with band energies (22 atoms, 36 k-points, bands at 5 k-points): 2.2 min on 16 vCPUs (AMD EPYC).", "Our DFT code, r²SCAN single point with band energies (22 atoms, 80 k-points, bands at 4 k-points): 13 s on 4 vCPUs (AMD EPYC).", "Our DFT code, r²SCAN DFPT Γ-point phonons, permittivity and Born charges with their ground state (22 atoms, 60 k-points, further k-points of its own for the field's response): 64 s on 16 vCPUs (AMD EPYC).", "pydefect, finite-size charge corrections, 15 runs: 2 to 3 s each on 4 vCPUs (AMD EPYC), summing to 38 s.", "Its runs, timed or not, include those on the perfect crystal, and the semilocal search for the defect's structures."]}}